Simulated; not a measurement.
{"formula": "NbPd4Cu2", "space_group": "P1", "property": "relaxed structure and formation energy", "method": {"name": "r²SCAN", "program": "dft", "known_error": "On alloys and other crystals with few anions or none in our tests, it missed measured formation enthalpies by 0.05 eV per atom and volumes by 1.5% on average. Its competing phases and elements may have used any of our builds. Put on one zero, their energies agreed within 0.13 meV per atom in nine of ten, but about one magnetic run in fifty ended in another state."}, "notes": ["A learned potential took the relaxation's first steps, and DFT finished it. No distortion of lower symmetry was looked for, except any that an order of spins or orbitals brings, so the crystal may be unstable against one.", "The hull is built from a list of measured and predicted phases of these elements, in the same method. Most of those were relaxed by a learned potential and then loosely by DFT, which in a few left the potential's cell as it was.", "In our tests the cohesive energies of 22 transition metals missed by 0.4 eV per atom on average, and a compound carries its elements' errors in proportion.", "The states at the Fermi level are averaged over about 0.1 eV.", "A label such as Nb1 counts that element's sites, in the structure's order.", "The formation energy is relative to bcc Nb, fcc Pd (ferromagnetic in r²SCAN, unlike the real metal; the moments lower that metal by about 10 meV per Pd atom) and fcc Cu.", "Our list of phases has no other structure of this formula, so none was compared."], "structure": {"cell": {"a": 5.465, "b": 6.123, "c": 6.657, "alpha": 111.3, "beta": 91.57, "gamma": 102.92}, "sites": [["Nb", "1a", 0, 0, 0], ["Nb", "1a", 0.415, 0.7012, 0.5822], ["Pd", "1a", 0.0694, 0.2759, 0.439], ["Pd", "1a", 0.1418, 0.5747, 0.863], ["Pd", "1a", 0.2268, 0.8633, 0.2993], ["Pd", "1a", 0.3692, 0.4271, 0.1548], ["Pd", "1a", 0.5042, -0.0004, 0.9992], ["Pd", "1a", 0.6407, 0.5659, 0.8596], ["Pd", "1a", 0.8635, 0.4129, 0.1418], ["Pd", "1a", 0.9127, 0.7263, 0.5751], ["Cu", "1a", 0.2862, 0.1394, 0.7153], ["Cu", "1a", 0.5774, 0.2809, 0.4375], ["Cu", "1a", 0.7123, 0.8599, 0.2903], ["Cu", "1a", 0.776, 0.1434, 0.7078]], "relaxed_in": "r²SCAN", "before_relaxation": {"source": "a calculated one from the Alexandria database", "space_group": "P1", "cell": {"a": 5.529, "b": 6.188, "c": 6.732, "alpha": 111.21, "beta": 91.39, "gamma": 103}, "sites": [["Nb", "1a", 0, 0, 0], ["Nb", "1a", 0.4167, 0.7022, 0.5812], ["Pd", "1a", 0.0695, 0.2767, 0.4377], ["Pd", "1a", 0.1421, 0.5751, 0.8621], ["Pd", "1a", 0.2264, 0.8634, 0.298], ["Pd", "1a", 0.3682, 0.4272, 0.1537], ["Pd", "1a", 0.5041, 0.0002, 0.9983], ["Pd", "1a", 0.6409, 0.5671, 0.8592], ["Pd", "1a", 0.8628, 0.4142, 0.1417], ["Pd", "1a", 0.9144, 0.7262, 0.5751], ["Cu", "1a", 0.2859, 0.1396, 0.7148], ["Cu", "1a", 0.5773, 0.2823, 0.437], ["Cu", "1a", 0.7125, 0.8595, 0.2895], ["Cu", "1a", 0.777, 0.1438, 0.7084]]}}, "values": {"formation_energy_eV_per_atom": -0.213, "energy_above_hull_meV_per_atom": 88, "cohesive_energy_eV_per_atom": 4.59, "band_gap_eV": 0.0, "states_at_fermi_level_per_eV_per_atom": 0.5, "unenhanced_sommerfeld_coefficient_mJ_per_K2_per_mol_of_atoms": 1.17, "density_g_per_cm3": 10.68, "volume_Å3_per_atom": 14.35, "magnetic_order": "none", "dimensions_of_bonding": 3, "is_polar": true, "nearest_neighbours_Å": {"Cu–Cu": 2.55, "Pd–Cu": 2.62, "Nb–Pd": 2.64, "Pd–Pd": 2.66}, "neighbours": {"Nb1": "9 Pd at 2.64 to 2.78 Å and 3 Cu (1 at 2.74, 1 at 2.76 and 1 at 2.78 Å) [cuboctahedron]", "Nb2": "8 Pd at 2.65 to 2.78 Å and 4 Cu (2 at 2.76, 1 at 2.79 and 1 at 2.86 Å) [cuboctahedron]", "Pd1": "5 Cu at 2.63 to 2.77 Å, 2 Nb at 2.68 and 2.76 Å and 5 Pd at 2.70 to 2.91 Å [cuboctahedron]", "Pd2": "2 Nb at 2.65 and 2.73 Å, 8 Pd at 2.71 to 2.79 Å and 2 Cu at 2.75 and 2.79 Å [cuboctahedron]", "Pd3": "4 Cu (1 at 2.63, 2 at 2.66 and 1 at 2.81 Å), 6 Pd at 2.70 to 2.83 Å and 2 Nb at 2.70 and 2.78 Å [cuboctahedron]", "Pd4": "3 Cu (1 at 2.68, 1 at 2.70 and 1 at 2.77 Å), 2 Nb at 2.70 and 2.75 Å and 7 Pd at 2.72 to 2.81 Å [cuboctahedron]", "Pd5": "5 Pd at 2.66 to 2.79 Å, 3 Nb (1 at 2.67, 1 at 2.71 and 1 at 2.76 Å) and 4 Cu at 2.69 to 2.76 Å [cuboctahedron]", "Pd6": "2 Nb at 2.66 and 2.75 Å, 4 Cu at 2.68 to 2.74 Å and 6 Pd at 2.73 to 2.76 Å [cuboctahedron]", "Pd7": "1 Nb at 2.64 Å, 8 Pd at 2.66 to 2.83 Å and 3 Cu (1 at 2.72, 1 at 2.78 and 1 at 2.87 Å) [cuboctahedron]", "Pd8": "4 Cu at 2.62 to 2.74 Å, 3 Nb (1 at 2.68, 1 at 2.69 and 1 at 2.78 Å) and 5 Pd at 2.76 to 2.91 Å [cuboctahedron]", "Cu1": "7 Pd at 2.63 to 2.79 Å, 3 Cu (1 at 2.67, 1 at 2.72 and 1 at 2.79 Å) and 2 Nb at 2.74 and 2.76 Å [cuboctahedron]", "Cu2": "3 Cu (1 at 2.55, 1 at 2.68 and 1 at 2.72 Å), 8 Pd at 2.66 to 2.78 Å and 1 Nb at 2.76 Å [cuboctahedron]", "Cu3": "8 Pd at 2.62 to 2.87 Å, 2 Cu at 2.65 and 2.68 Å and 2 Nb at 2.78 and 2.86 Å [cuboctahedron]", "Cu4": "4 Cu at 2.55 to 2.79 Å, 6 Pd at 2.66 to 2.75 Å and 2 Nb at 2.76 and 2.79 Å [cuboctahedron]"}, "shortest_distances_of_other_pairs_Å": {"Nb–Nb": 3.81}, "lowest_mixture_of_other_formulas": [{"formula": "NbPd3", "space_group": "Pmmn", "share_of_atoms": 0.429, "formation_energy_eV_per_atom": -0.442, "structure_is_from": "the Materials Project"}, {"formula": "NbPd5Cu2", "space_group": "I4/mmm", "share_of_atoms": 0.286, "formation_energy_eV_per_atom": -0.289, "structure_is_by_analogy": true}, {"formula": "PdCu3", "space_group": "P4/mmm", "share_of_atoms": 0.286, "formation_energy_eV_per_atom": -0.102, "structure_is_from": "the Materials Project"}], "energy_above_that_mixture_meV_per_atom": 88}, "notes_on_the_results": {"notes": ["No lower state came from starting with parallel or opposed spins."]}, "run_times": {"relaxation_and_ground_state": ["The learned potential PET-MAD, first guess at the structure, which DFT may not use (14 atoms): 12 s on 4 vCPUs (AMD EPYC).", "r²SCAN single point (14 atoms, 48 k-points, spin-polarised): 84 s on 4 vCPUs (Intel Xeon).", "r²SCAN single point, 14 runs: from 18 s (14 atoms, 175 k-points, spin-polarised, light settings) to 2.5 min (28 atoms, 105 k-points, spin-polarised, light settings) on 16 vCPUs, summing to 16 min.", "r²SCAN relaxation (14 atoms, 200 k-points, 5 steps): 2.1 min on 16 vCPUs (Intel Xeon).", "r²SCAN single point with band energies (14 atoms, 240 k-points, bands at 562 k-points): 1.9 min on 16 vCPUs (Intel Xeon).", "Together these used 5.5 vCPU-hours."]}}